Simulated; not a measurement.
{"formula": "LaCrWO6", "space_group": "P-31c", "property": "magnetic ground state among collinear orders", "method": {"name": "r²SCAN+U (U = 1 eV on Cr and 3 eV on W)", "program": "dft", "known_error": "On oxides and halides with a U in our tests, it told rightly whether a magnet has a net moment or is an antiferromagnet in 158 of 184, missed measured ordered moments by 0.3 μB on average, and gave an order to 10 of 11 that really have none. Its competing phases and elements may have used one too. Put on one zero, their energies agreed within 0.13 meV per atom in nine of ten, but about one magnetic run in fifty ended in another state."}, "notes": ["The moments are spins alone, and a site's is that within a sphere whose radius is about 0.4 of its atom's shortest bond.", "The values with spin–orbit coupling rest on a further run, with no atom moved and the spins started along c. All the others leave it out.", "In our tests on oxides, the gap in r²SCAN with a U missed measured ones by 0.5 eV on average, and was about as often too wide as too narrow.", "With spin–orbit coupling a gap in r²SCAN+U is usually too narrow, so it needn't be nearer the real one than the gap without."], "caution": "Some of these results are doubtful; see the notes after them.", "values": {"magnetic_order": "ferromagnetic", "kind_of_order_is_decided_in_this_method": false, "net_moment_μB_per_formula_unit": 3.0, "magnetisation_T": 0.29, "site_moments_μB": {"Cr": 2.43, "W": 0.03}, "with_spin_orbit": {"sizes_of_spin_moments_μB": {"Cr": 2.43}, "net_spin_moment_μB_per_formula_unit": 3.0}, "without_it_on_the_same_k_points": {"sizes_of_spin_moments_μB": {"Cr": 2.43}, "net_spin_moment_μB_per_formula_unit": 3.0}, "list_of_orders": [{"order": "spins opposed in none of the Cr–Cr pairs at 5.16 Å and all at 5.97 Å", "energy_meV_per_magnetic_atom": 0.0}, {"order": "spins opposed in none of the Cr–Cr pairs at 5.16 Å and half at 5.97 Å", "energy_meV_per_magnetic_atom": 0.0}, {"order": "parallel spins", "energy_meV_per_magnetic_atom": 0}, {"order": "spins opposed in 2/3 of the Cr–Cr pairs at 5.16 Å and 1/3 at 5.97 Å", "energy_meV_per_magnetic_atom": 2.8}]}, "structure": {"cell": {"a": 5.161, "c": 10.346}, "sites": [["La", "2b", 0, 0, 0], ["Cr", "2c", "1/3", "2/3", 0.25], ["W", "2d", "2/3", "1/3", 0.25], ["O", "12i", 0.0091, 0.378, 0.6458]], "relaxed_in": "r²SCAN+U (U = 1 eV on Cr and 3 eV on W)", "starting_structure": "a calculated one from the Open Quantum Materials Database"}, "ground_state": {"method": "r²SCAN+U", "program": "dft", "energy_above_hull_meV_per_atom": 23}, "notes_on_the_results": {"notes": ["By their coarse meshes of k-points, the list's energies can be several meV off.", "The magnetic order is undecided, since the lowest states are too close to rank with confidence. One of them has opposed spins and no net moment, and the values are for another.", "This is the lowest state found from seven collinear starts. The list's distances and energies, per Cr, are from rougher runs with fewer k-points, on the structure relaxed from parallel spins. With the full k-points, and relaxed only where that promised a gain, the best other state lies within 0.1 meV per Cr of it. The gap depends on the order: in r²SCAN+U and on the same k-points, another state, with opposed spins and no net moment, has a gap that is 0.09 eV wider. In the rougher runs, an opposed order at +2.8 meV per Cr has a gap in r²SCAN+U that is 0.14 eV wider than parallel spins'. The list leaves out further states, from +2.8 up."]}}